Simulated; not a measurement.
{"formula": "Y4Al2O9", "space_group": "P2_1/c", "property": "point defect", "of": {"defect": "O vacancy", "site": ["O", "4e", 0.3185, 0.7228, 0.3824]}, "method": {"name": "DD-RSH-CAM supercell at one k-point, with the atoms held where r²SCAN left them after a search in PBEsol, and corrected for its size", "program": "VASP 6.6.1, with our DFT code for the band gap and the permittivities, and pydefect 0.10.1 for the correction", "known_error": "Seven anion vacancies' levels were 0.2 eV from measured ones on average."}, "notes": ["Charges from +2 to 0 were calculated, in a supercell of 120 atoms whose images lie 11.2 Å apart. There, at one mean-value k-point, away from Γ, VASP relaxed ten defect structures with PBEsol, and then, with r²SCAN, the best at each charge that the defect held. A relaxation stops, often at its first step in the second functional, once it is predicted to gain under 4 meV more in the first or 8 meV in the second, and that gain is counted. One that runs out of steps may have up to 50 meV left. The size correction (after Kumagai and Oba) uses a static permittivity of 12.4 to 14.3 by axis. Of three sites it is on the one that is lowest at a charge of +2, by 0.29 and 0.42 eV in PBEsol. Its other charges were started only there, and on another site its levels may differ. Of the nine sites that O has, only three were calculated.", "Only the nearest neighbours are listed, so longer bonds may be left out.", "In our tests on nine oxides of Zn, Cd or main-group metals, DD-RSH-CAM's gap was always wider than the measured one, by 0.7 eV on average. So this gap may be too wide, and levels may lie nearer one edge or both than is given.", "The remaining notes are on the crystal's structure and ground state.", "The gap in r²SCAN is typically 20 to 30% too narrow, by our tests."], "caution": "Some of these results are doubtful; see the notes after them.", "structure": {"cell": {"a": 7.347, "b": 10.415, "c": 11.135, "beta": 108.35}, "sites": [["Y", "4e", 0.0852, 0.117, 0.4117], ["Y", "4e", 0.2321, 0.6118, 0.7131], ["Y", "4e", 0.2764, 0.0941, 0.8051], ["Y", "4e", 0.4092, 0.6326, 0.0587], ["Al", "4e", 0.0883, 0.6801, 0.3842], ["Al", "4e", 0.4551, 0.1748, 0.1243], ["O", "4e", 0.0258, 0.5244, 0.3293], ["O", "4e", 0.0332, 0.2286, 0.7477], ["O", "4e", 0.1134, 0.7366, 0.5366], ["O", "4e", 0.1891, 0.0033, 0.6064], ["O", "4e", 0.3185, 0.7228, 0.3824], ["O", "4e", 0.3218, 0.2366, 0.9779], ["O", "4e", 0.3334, 0.0002, 0.3911], ["O", "4e", 0.4329, 0.0104, 0.1414], ["O", "4e", 0.4759, 0.2418, 0.7659]], "relaxed_in": "r²SCAN", "starting_structure": "a calculated one from the Materials Project"}, "values": {"host_band_gap_eV": 7.75, "stable_charges": [2, 0], "further_charges_may_be_stable": true, "transition_levels": [{"charges": "+2/0", "above_valence_band_eV": 5.05, "below_conduction_band_eV": 2.7}]}, "ground_state": {"method": "r²SCAN", "program": "our DFT code", "energy_above_hull_meV_per_atom": 22, "magnetic_order": "none"}, "notes_on_the_results": {"notes": ["VASP then ran DD-RSH-CAM on three of the defect's structures and on the perfect cell, with the atoms held. Those are the states that were stable in r²SCAN or might become so, and the hybrid hasn't tested any other charge. The valence-band top is the perfect cell's highest level, moved by r²SCAN's step from its k-point to the true top, and the gap of 7.8 eV is DD-RSH-CAM's by our DFT code. DD-RSH-CAM's share of exact exchange falls from 100% at short range to 29% at long range, which is the inverse of the crystal's electronic permittivity, and is half way between at 0.3 Å.", "As the Fermi level rises through the gap, the defect's charge goes from +2 to 0. (+2/0) lies 5.05 eV above the valence-band top and 2.70 eV below the conduction-band bottom. It takes more than one electron at once (negative U), and there the charge +1 lies 0.35 eV higher. No negative state was found to be stable in the gap.", "Counting from the valence-band top, the study from r²SCAN's energies, in HSE06's gap of 6.1 eV, has (+2/0) at 3.84 eV. That puts (+2/0) 2.28 eV below HSE06's conduction-band bottom.", "At a charge of +2, one O atom nearby moves 1.4 Å towards the site, and then has 2 Al at 1.75 to 1.81 Å and 1 Y at 2.32 Å. At a charge of 0, its 2 nearest Al (at first 1.76 Å away) move about 0.3 Å inwards.", "No run was made at a negative charge, since the search stops where PBEsol shows no level of the defect's own for more electrons, so such a state isn't ruled out.", "Another form of this crystal is 2 meV per atom lower, so this one may be unstable to a distortion that this supercell can't hold."]}, "run_times": {"this_property": ["Our DFT code, r²SCAN DFPT permittivity and Born charges with their ground state (60 atoms, 12 k-points, further k-points of its own for the field's response): 59 s on 16 vCPUs (AMD EPYC).", "Our DFT code, RPA@r²SCAN dielectric matrix at one q-point with its ground state (60 atoms, 2 k-points, 3,374 empty bands, 100 eV screening cutoff): 6.9 min on 16 vCPUs (AMD EPYC).", "Our DFT code, DD-RSH-CAM single point (60 atoms, 6 k-points): 2.8 min on 32 vCPUs (AMD EPYC).", "Our DFT code, DD-RSH-CAM's screened stand-in single point with band energies (60 atoms, 6 k-points, bands at 1 k-point): 3.4 min on 32 vCPUs (AMD EPYC).", "Our DFT code, r²SCAN single point (60 atoms, 12 k-points): 17 s on 16 vCPUs (AMD EPYC).", "Our DFT code, HSE06 single point with band energies (60 atoms, 6 k-points, bands at 1 k-point): 2.3 min on 32 vCPUs (AMD EPYC).", "Our DFT code, r²SCAN single point with band energies (60 atoms, 36 k-points, bands at 4 k-points): 21 s on 16 vCPUs (AMD EPYC).", "Our DFT code, r²SCAN DFPT Γ-point phonons, permittivity and Born charges with their ground state (60 atoms, 12 k-points, further k-points of its own for the field's response): 6.9 min on 16 vCPUs (AMD EPYC).", "pydefect, finite-size charge corrections, 10 runs: 2 to 4 s each on 4 vCPUs, summing to 30 s.", "Its runs, timed or not, include those on the perfect crystal, and the semilocal search for the defect's structures."]}}